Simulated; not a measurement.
{"formula": "Pd5SnTe", "space_group": "P4/mmm", "property": "relaxed structure and formation energy", "method": {"name": "r²SCAN", "program": "dft", "known_error": "On alloys and other crystals with few anions or none in our tests, it missed measured formation enthalpies by 0.05 eV per atom and volumes by 1.5% on average. Its competing phases and elements may have used any of our builds. Put on one zero, their energies agreed within 0.13 meV per atom in nine of ten, but about one magnetic run in fifty ended in another state."}, "notes": ["A learned potential took the relaxation's first steps, and DFT finished it. No distortion of lower symmetry was looked for, except any that an order of spins or orbitals brings, so the crystal may be unstable against one.", "The values with spin–orbit coupling rest on a further run, with no atom moved. All the others leave it out.", "The hull is built from a list of measured and predicted phases of these elements, in the same method. Most of those were relaxed by a learned potential and then loosely by DFT, which in a few left the potential's cell as it was.", "In our tests the cohesive energies of 22 transition metals missed by 0.4 eV per atom on average, and a compound carries its elements' errors in proportion.", "The states at the Fermi level are averaged over about 0.1 eV.", "A label such as Pd1 counts that element's sites, in the structure's order.", "The formation energy is relative to fcc Pd (ferromagnetic in r²SCAN, unlike the real metal; the moments lower that metal by about 10 meV per Pd atom), grey Sn and trigonal Te.", "Our list of phases has no other structure of this formula, so none was compared."], "values": {"formation_energy_eV_per_atom": -0.395, "energy_above_hull_meV_per_atom": 38, "cohesive_energy_eV_per_atom": 4.11, "band_gap_eV": 0.0, "states_at_fermi_level_per_eV_per_atom": 0.63, "unenhanced_sommerfeld_coefficient_mJ_per_K2_per_mol_of_atoms": 1.48, "density_g_per_cm3": 10.45, "volume_Å3_per_atom": 17.68, "magnetic_order": "none", "formation_energy_with_spin_orbit_eV_per_atom": -0.385, "band_gap_with_spin_orbit_eV": 0.0, "states_at_fermi_level_with_spin_orbit_per_eV_per_atom": 0.64, "dimensions_of_bonding": 3, "is_polar": false, "nearest_neighbours_Å": {"Pd–Te": 2.69, "Pd–Pd": 2.8, "Pd–Sn": 2.8}, "neighbours": {"Pd1": "8 Pd at 2.80 Å and 4 Sn at 2.94 Å [cuboctahedron]", "Pd2": "2 Te at 2.69 Å, 7 Pd (2 at 2.80, 4 at 2.94 and 1 at 3.40 Å) and 2 Sn at 2.80 Å", "Sn": "12 Pd (8 at 2.80 and 4 at 2.94 Å) [cuboctahedron]", "Te": "8 Pd at 2.69 Å [TePd₈ cube]"}, "lowest_mixture_of_other_formulas": [{"formula": "Pd3Sn", "space_group": "Pm-3m", "share_of_atoms": 0.571, "formation_energy_eV_per_atom": -0.5, "structure_is_from": "the Materials Project"}, {"formula": "Pd3Te2", "space_group": "R32", "share_of_atoms": 0.306, "formation_energy_eV_per_atom": -0.398, "structure_is_from": "OQMD"}, {"formula": "Pd5Te", "space_group": "C2/m", "share_of_atoms": 0.122, "formation_energy_eV_per_atom": -0.208, "structure_is_by_analogy": true}], "energy_above_that_mixture_meV_per_atom": 38}, "structure": {"cell": {"a": 4.157, "c": 7.162}, "sites": [["Pd", "1a", 0, 0, 0], ["Pd", "4i", 0, 0.5, 0.2625], ["Sn", "1c", 0.5, 0.5, 0], ["Te", "1b", 0, 0, 0.5]], "relaxed_in": "r²SCAN", "before_relaxation": {"source": "a calculated one from the Alexandria database", "space_group": "P4/mmm", "cell": {"a": 4.155, "c": 7.341}, "sites": [["Pd", "1a", 0, 0, 0], ["Pd", "4i", 0, 0.5, 0.2637], ["Sn", "1c", 0.5, 0.5, 0], ["Te", "1b", 0, 0, 0.5]]}}, "notes_on_the_results": {"notes": ["No lower state came from starting with parallel spins."]}, "run_times": {"relaxation_and_ground_state": ["The learned potential PET-MAD, first guess at the structure, which DFT may not use (7 atoms): 12 s on 4 vCPUs (AMD EPYC).", "r²SCAN single point, 5 runs (7 atoms): from 7 s (294 k-points, light settings) to 19 s (720 k-points) on 4 vCPUs (AMD EPYC), summing to 59 s.", "r²SCAN relaxation (7 atoms, 294 k-points, 7 steps): 17 s on 4 vCPUs (AMD EPYC).", "r²SCAN single point with band energies (7 atoms, 384 k-points, bands at 186 k-points): 16 s on 4 vCPUs (AMD EPYC).", "r²SCAN single point with density of states (7 atoms, 144 k-points, 1,152-point k-mesh for the density of states): 14 s on 4 vCPUs (AMD EPYC).", "r²SCAN+SOC single point with density of states (7 atoms, 144 k-points, 1,152-point k-mesh for the density of states): 16 s on 16 vCPUs (AMD EPYC).", "Together these used 12 vCPU-minutes."]}}